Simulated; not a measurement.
{"formula": "BaSi2", "space_group": "P4_332", "property": "elastic stiffness", "method": {"name": "r²SCAN, from the stresses under strains of about 1% with the atoms relaxed, at 0 K", "program": "dft", "known_error": "In our tests of r²SCAN on semiconductors and insulators without moments, the bulk modulus was typically 6% from the measured one (167 crystals), and the shear modulus 4%, mostly too high (57)."}, "notes": ["The constants are the independent ones, in Voigt's notation.", "The first three moduli are a polycrystal's, as Hill's means of Reuss's and Voigt's bounds, and they give the sound speeds and the Debye temperature. The hydrostatic bulk modulus is a single crystal's, in the limit of zero pressure. The minimum conductivity is Cahill's estimate of what vibrations alone would carry in the same solid fully disordered, at high temperature, and isn't the crystal's.", "An elastically stable crystal can still have unstable vibrations.", "The remaining notes are on the crystal's structure and ground state.", "A real form can lie above another if it is made at high pressure or temperature. DFT can also misrank two forms, as r²SCAN puts rutile above anatase, and hcp Co above bcc."], "caution": "The crystal's structure or ground state is in some doubt; see the notes after the results.", "values": {"bulk_modulus_GPa": 57.0, "shear_modulus_GPa": 38.4, "young_modulus_GPa": 94.0, "poisson_ratio": 0.23, "elastically_stable": true, "elastic_constants_GPa": {"C11": 94.2, "C12": 38.4, "C44": 47.6}, "density_g_per_cm3": 4.2, "hydrostatic_bulk_modulus_GPa": 57.0, "bulk_modulus_bounds_GPa": [57.0, 57.0], "shear_modulus_bounds_GPa": [37.0, 39.7], "universal_anisotropy_index": 0.36, "bulk_over_shear_modulus": 1.49, "young_moduli_along_x_y_z_GPa": [72.0, 72.0, 72.0], "linear_compressibilities_along_x_y_z_per_TPa": [5.85, 5.85, 5.85], "longitudinal_sound_speed_km_per_s": 5.08, "transverse_sound_speed_km_per_s": 3.02, "mean_sound_speed_km_per_s": 3.35, "debye_temperature_K": 339, "minimum_lattice_thermal_conductivity_W_per_m_K": 0.71}, "measured": ["Measured on BaSi2 (Pnma): Debye temperature 260 K.", "Measured on BaSi2 (Pnma): bulk modulus 27.94 GPa (powder, high-pressure X-ray diffraction).", "Measured on BaSi2 (Pnma): bulk modulus 27.9 GPa.", "Measured on BaSi2 (orthorhombic BaSi2 type, Pnma): density 3.54 g/cm³.", "Measured on BaSi2 (orthorhombic BaSi2 type, Pnma): density 3.68 g/cm³.", "Measured on BaSi2 (Pnma): longitudinal speed of sound 4.1 km/s (measured sound velocity)."], "structure": {"cell": {"a": 6.74}, "sites": [["Ba", "4a", 0.125, 0.125, 0.125], ["Si", "8c", 0.4178, 0.4178, 0.4178]], "relaxed_in": "r²SCAN", "starting_structure": "a calculated one from the Materials Project"}, "ground_state": {"method": "r²SCAN", "program": "dft", "energy_above_hull_meV_per_atom": 21, "magnetic_order": "none"}, "notes_on_the_results": {"notes": ["The remaining notes are on the crystal's structure and ground state.", "The crystal lies 21 meV per atom above another structure of this formula, one from the Materials Project in space group Pnma.", "In r²SCAN, a gap as narrow as this crystal's is often half the real one, or less."]}, "run_times": {"this_property": ["r²SCAN relaxation in a fixed cell for the elastic constants, 2 runs (12 atoms, 10×10×10 k-mesh, 4 steps): 60 to 96 s each on 16 vCPUs."]}}